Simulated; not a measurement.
{"material": "amorphous P₁₀Te₉₀", "family": "selector and phase-change alloys", "design": {"base": "Te", "second": "P", "second_percent": 10, "third": null, "third_percent": 0, "fourth": null, "fourth_percent": 0}, "nominal_atomic_percent": {"P": 10.0, "Te": 90.0}, "method": "One cell of this glass, which learned potentials quenched from the melt and DFT then relaxed. One cell's values scatter about the glass's. The melts were cooled under a load, which was chosen to bring six trial glasses near their measured densities. So fast a quench leaves more disorder than a real glass has, and the composition may really crystallise or unmix. VASP then calculated the cells in r²SCAN+rVV10 at one k-point, without spin. A cell counts as relaxed if no force is over 0.15 eV/Å. A learned potential proposes how the ions follow a strain or a field, and directions in which it slides are pinned. That can leave one cell's modulus a fifth too high. The moduli are Voigt's averages, an upper bound. Neighbours are counted within 0.4 Å of the sum of their covalent radii but not across four-membered rings, and their means are over the atoms. The mean bond length averages each kind of bond's median. The formation energy is from the elements' crystals and molecules, whose runs had their own cutoff and k-meshes, with no correction. The electrons' responses are plain r²SCAN's. The spectrum is of independent electrons on a finer mesh, with the empty bands raised by HSE06's shift. Tauc's line is fitted where α is 100,000 to 400,000 per cm. The index is at 1550 nm, from that spectrum alone. The index leaves out the defects' absorption, below the Tauc gap or under 0.25 eV in r²SCAN. A nearly gapless cell's index can be a fifth from the others'.", "check_against_measurements": {"summary": "Against measurements on chalcogenide films and glasses, this method's mean error, and its root-mean-square error in a change, were: density 3% low and 4% (32 cases, and 1 with no value); Young's modulus 14% low and 20% (32 cases); index 7% high and 11% (18 cases); dielectric constant κ 4% high and 24% (8 cases, and 2 with no value); Tauc gap 22% low and 29% (27 cases). Over amorphous materials of all sorts, they were 1% high and 2% for 50 bond lengths, and 1% high and 13% for 53 coordination numbers. Between like materials the Tauc gap did no better than predicting no change. There were too few cases to judge dielectric constant κ. No formation energy or thermal conductivity was compared.", "properties": {"density": {"bar": "met", "least_change_taken_as_resolved": "10%"}, "Young's modulus": {"bar": "missed, with an error in a change of 20%, against a bar of 13% and 44% for predicting no change", "least_change_taken_as_resolved": "22%"}, "refractive index": {"bar": "missed, with an error in a change of 11%, against a bar of 3.5% and 22% for predicting no change", "least_change_taken_as_resolved": "13%"}, "mean bond length": {"bar": "missed, with an error in a change of 2.7% among films, against a bar of 2% and 22% for predicting no change", "least_change_taken_as_resolved": "4%"}, "mean coordination number": {"bar": "missed, with an error in a change of 13% (15% among films), against a bar of 10% and 69% for predicting no change", "least_change_taken_as_resolved": "17%"}}, "failed": {"Tauc gap, between like materials": "an error in a change of 29%, against a bar of 9% and 24% for predicting no change"}}, "atoms_in_the_cell": {"P": 10, "Te": 90}, "density_g_per_cm3": 5.515, "youngs_modulus_gpa": 19.156, "mean_coordination": 2.28, "mean_bond_length_angstrom": 2.771, "formation_energy_ev_per_atom": 0.137, "refractive_index": 4.995, "bulk_modulus_gpa": 15.617, "shear_modulus_gpa": 7.393, "hse06_gap_between_levels_at_gamma_ev": 0.267, "failures": ["It gave no response to a field. Its gap in r²SCAN is under 0.25 eV, which is too narrow for a finite field."], "structure_from_the_learned_potential": {"cubic_cell_side_angstrom": 15.051, "positions_angstrom": {"P": [[2.13, 9.847, 8.509], [2.491, 11.159, 6.748], [11.151, 13.672, 7.906], [13.605, 11.852, 6.931], [10.256, 10.957, 6.426], [13.061, 14.044, 6.855], [11.524, 13.284, 4.546], [4.537, 10.727, 5.981], [9.918, 13.161, 6.153], [12.195, 11.237, 5.299]], "Te": [[8.796, 10.122, 4.59], [14.239, 4.308, 0.144], [5.479, 10.783, 14.41], [9.76, 5.997, 4.69], [12.54, 7.123, 10.651], [10.462, 6.809, 1.656], [14.5, 2.887, 7.511], [2.293, 13.395, 7.867], [12.661, 1.405, 12.331], [4.987, 13.398, 11.588], [9.895, 1.13, 3.986], [5.193, 3.655, 9.756], [0.024, 8.73, 7.658], [1.246, 14.701, 5.208], [2.5, 9.377, 1.657], [7.915, 5.518, 0.988], [7.219, 7.212, 10.104], [1.478, 5.742, 5.472], [5.952, 11.329, 2.322], [13.953, 13.058, 11.196], [0.99, 8.454, 4.999], [9.999, 4.952, 8.432], [5.818, 7.418, 0.963], [14.893, 13.6, 13.939], [10.607, 12.623, 11.599], [10.033, 2.759, 0.391], [11.737, 10.905, 14.417], [5.803, 14.297, 0.536], [8.723, 14.972, 12.4], [12.028, 7.802, 5.176], [8.172, 7.745, 6.246], [14.124, 0.048, 8.909], [2.111, 13.237, 11.561], [6.343, 5.529, 7.994], [13.948, 12.896, 2.401], [12.013, 13.686, 14.791], [13.909, 9.512, 10.626], [5.572, 8.742, 3.409], [4.219, 1.582, 12.143], [7.842, 12.278, 8.416], [0.416, 11.721, 4.435], [8.304, 10.851, 14.378], [13.422, 5.569, 6.212], [6.019, 2.558, 5.781], [11.881, 10.273, 2.14], [5.068, 5.64, 13.393], [3.53, 4.938, 1.916], [3.243, 2.355, 14.655], [3.682, 7.92, 7.943], [7.171, 2.24, 13.343], [12.157, 3.823, 9.735], [1.427, 7.172, 11.792], [10.566, 7.698, 8.678], [9.893, 12.395, 2.826], [3.047, 14.977, 0.983], [2.475, 4.144, 9.019], [8.206, 3.662, 11.219], [14.976, 1.387, 13.902], [5.2, 13.633, 8.403], [12.78, 3.918, 3.815], [12.164, 1.664, 1.852], [4.579, 7.22, 11.107], [5.538, 12.95, 5.63], [0.466, 10.186, 14.935], [8.884, 13.972, 14.963], [5.84, 9.751, 7.946], [6.699, 1.558, 1.952], [0.006, 0.443, 2.677], [8.315, 8.122, 13.304], [13.375, 7.602, 2.419], [10.91, 7.446, 13.907], [2.217, 10.244, 12.697], [2.016, 0.874, 10.521], [7.336, 4.362, 3.53], [11.909, 2.142, 5.781], [3.007, 11.8, 2.926], [4.54, 1.359, 3.703], [0.765, 4.216, 2.495], [7.947, 0.507, 6.033], [8.322, 11.181, 10.908], [11.001, 1.059, 9.053], [5.069, 10.569, 11.443], [11.489, 3.736, 13.27], [4.143, 5.673, 4.578], [12.128, 11.452, 9.105], [1.134, 4.37, 11.378], [1.77, 2.277, 5.999], [14.439, 7.156, 14.78], [8.237, 1.831, 8.981], [2.494, 6.479, 14.388]]}}, "structure_relaxed_by_dft": {"cubic_cell_side_angstrom": 15.257, "positions_angstrom": {"P": [[2.415, 9.996, 8.659], [2.662, 11.134, 6.767], [11.365, 13.707, 8.009], [13.706, 12.112, 6.501], [10.29, 11.22, 6.518], [13.153, 14.262, 6.798], [11.354, 13.641, 4.557], [4.765, 10.712, 6.134], [9.955, 13.426, 6.308], [12.026, 11.547, 5.165]], "Te": [[8.742, 10.248, 4.809], [14.512, 4.667, 0.337], [5.434, 10.888, 14.44], [9.689, 6.302, 4.675], [12.981, 6.717, 10.761], [10.476, 7.11, 1.736], [14.893, 2.68, 7.67], [2.327, 13.436, 7.754], [12.51, 1.839, 12.302], [5.003, 13.671, 11.604], [9.927, 1.311, 4.278], [5.279, 3.755, 10.074], [0.267, 8.751, 8.155], [1.355, 14.729, 5.249], [2.041, 9.928, 1.968], [7.944, 5.67, 1.018], [7.496, 7.165, 10.415], [1.821, 5.491, 5.764], [5.953, 11.426, 2.25], [14.314, 12.971, 11.158], [0.776, 8.036, 5.417], [11.105, 5.035, 7.592], [5.733, 7.48, 0.872], [14.906, 14.13, 13.684], [11.356, 12.472, 11.58], [10.244, 2.558, 0.38], [11.821, 11.102, 14.539], [5.818, 14.395, 0.629], [8.23, 14.784, 12.367], [11.83, 8.244, 5.305], [8.018, 7.945, 6.388], [14.431, 0.08, 8.802], [2.144, 13.497, 11.641], [6.52, 5.511, 8.238], [13.955, 13.129, 2.309], [11.922, 13.921, 14.66], [14.02, 9.404, 11.012], [5.761, 8.801, 3.325], [4.114, 1.662, 12.469], [8.03, 12.553, 8.714], [15.207, 11.839, 4.466], [8.291, 10.802, 14.52], [13.444, 6.252, 6.357], [6.052, 2.571, 5.886], [11.811, 10.715, 2.129], [5.126, 5.614, 13.55], [3.659, 4.427, 2.222], [2.766, 2.152, 14.914], [3.961, 8.043, 8.184], [7.644, 2.164, 13.45], [12.368, 3.712, 9.802], [1.599, 7.513, 12.284], [10.768, 7.407, 9.249], [9.709, 12.768, 2.86], [2.863, 14.947, 1.114], [2.509, 4.161, 9.529], [8.462, 3.549, 11.184], [15.044, 1.676, 13.545], [5.299, 13.733, 8.389], [12.914, 3.955, 3.749], [12.554, 1.833, 1.963], [4.863, 7.388, 11.333], [5.729, 12.975, 5.675], [0.662, 11.016, 15.095], [8.754, 14.104, 14.976], [6.132, 9.921, 8.15], [6.751, 1.476, 1.924], [0.234, 0.338, 2.404], [8.47, 8.106, 13.477], [13.351, 8.013, 2.356], [11.127, 7.656, 14.162], [2.328, 10.477, 12.974], [2.281, 0.925, 10.533], [7.384, 4.454, 3.501], [12.073, 2.353, 5.948], [3.325, 12.108, 3.091], [4.724, 1.305, 3.829], [0.81, 4.507, 2.677], [7.999, 0.393, 6.029], [8.471, 11.69, 11.39], [11.188, 0.985, 8.931], [5.363, 10.942, 11.551], [11.515, 4.046, 13.713], [4.364, 5.563, 4.694], [12.338, 11.029, 9.38], [1.163, 4.667, 11.841], [2.051, 1.939, 6.34], [14.557, 7.425, 15.126], [8.425, 1.738, 9.065], [2.868, 6.797, 14.684]]}}, "run_times": ["melt and quench on a learned NEP in LAMMPS, and an anneal on PET-MAD-S 1.6, 6 runs (100 atoms): 1,084 to 1,368 s each on 4 vCPUs (AMD EPYC).", "r²SCAN+rVV10 relaxation in VASP, 6 runs (100 atoms): 1,419 to 3,103 s each on 16 vCPUs (AMD EPYC, Intel Xeon).", "a step, with no result, 4 runs: 63 to 153 s each on 16 vCPUs (AMD EPYC, Intel Xeon).", "r²SCAN+rVV10 elastic constants in VASP, 5 runs (100 atoms): 1,544 to 4,455 s each on 16 vCPUs (AMD EPYC).", "HSE06 levels in VASP, 4 runs (100 atoms): 204 to 353 s each on 16 vCPUs (AMD EPYC, Intel Xeon).", "r²SCAN optical spectrum in VASP, 4 runs (100 atoms): 507 to 1,051 s each on 16 vCPUs (AMD EPYC, Intel Xeon).", "r²SCAN+rVV10 elastic constants in VASP, with no result: 325 s on 16 vCPUs (AMD EPYC)."]}